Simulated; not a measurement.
{"formula": "NdAlGe", "space_group": "I4_1md", "property": "the elastic constants, and the bulk, shear and Young's moduli, in HSE06", "method": {"name": "small strains in HSE06, starting from the crystal as relaxed in HSE06", "program": "dft", "run_in": "HSE06", "as_run": ["The DFT code strained the relaxed crystal in HSE06. Its stresses are corrected for a coarse k-mesh by runs of r²SCAN. r²SCAN has next to no gap there, so a second coarse mesh checks that correction."], "in_general": "The crystal is relaxed in HSE06, with D3 dispersion if its ground state is in HSE06+D3 or has layers, chains or molecules, and strained slightly along each independent direction, in its magnetic order. Each cell's atoms are relaxed on a coarse k-mesh, and r²SCAN's change of stress on a fine one corrects for that, except in magnetic, correlated or nearly gapless insulators. The moduli are Hill's means at 0 K. The DFT code relaxes the crystal and each strained cell's atoms, and gives the stresses. Our own scripts combine them and fit the constants.", "caveats": ["Those differ slightly, which adds to the error of any difference between the runs, and can by itself fail a check.", "Our PAW files hold the 4f electrons of Nd in the core, as those of a trivalent ion, so its 4f moments and levels are left out unless a method treats that shell by name."]}, "structure": {"cell": {"a": 4.259, "c": 14.647}, "sites": [["Nd", "4a", 0, 0, 0], ["Al", "4a", 0, 0, 0.4162], ["Ge", "4a", 0, 0, 0.5824]], "relaxed_in": "HSE06", "starting_structure": "a calculated one from the Materials Project"}, "values": {"bulk_modulus_in_HSE06_in_GPa": 83, "shear_modulus_in_HSE06_in_GPa": 60, "Young's_modulus_in_HSE06_in_GPa": 145}, "notes_on_the_results": {"notes": ["The DFT code strained the relaxed crystal in HSE06. Its stresses are corrected for a coarse k-mesh by runs of r²SCAN. r²SCAN has next to no gap there, so a second coarse mesh checks that correction.", "Elastic constants in GPa (atoms relaxed under strains of about 2%, x along a and y in the plane of a and b): C₁₁ = 133, C₁₂ = 49.2, C₁₃ = 50.2, C₃₃ = 193, C₄₄ = 64.2, C₆₆ = 73.5.", "A polycrystal, by Hill's mean: bulk modulus 83.2 GPa, shear modulus 59.8 GPa, Young's modulus 145 GPa, Poisson's ratio 0.21.", "With 243 k-points on the coarse mesh in place of 147, the bulk and shear moduli are 83.1 and 59.8 GPa, and single strains' stiffnesses move by up to 2%.", "Held at HSE06's lattice and not its own, and with its atoms relaxed, r²SCAN gives a bulk modulus of 84.6 GPa and a shear modulus of 59.2 GPa."], "on_the_method": {"caveats": ["With 243 k-points on the coarse mesh in place of 147, the bulk and shear moduli are 83.1 and 59.8 GPa, and single strains' stiffnesses move by up to 2%."]}}, "run_times": {"this_calculation": ["r²SCAN relaxation in a fixed cell for the elastic constants, 5 runs (6 atoms, 16×16×16 k-mesh): from 62 s to 4.3 min (both of those: 4 steps) on 16 vCPUs, summing to 9.9 min.", "HSE06 relaxation in a fixed cell for the elastic constants, 4 runs (6 atoms, 147 k-points): from 2.3 min (4 steps) to 6.6 min (6 steps) on 16 vCPUs, summing to 18 min.", "r²SCAN single point for the elastic constants, 8 runs (6 atoms): from 10 s (147 k-points) to 15 s (243 k-points) on 4 vCPUs (AMD EPYC), summing to 1.7 min.", "r²SCAN single point for the elastic constants, 4 runs (6 atoms, 16×16×16 k-mesh): 14 to 42 s each on 16 vCPUs (AMD EPYC), summing to 2.0 min.", "HSE06 single point for the elastic constants, 4 runs (6 atoms, 243 k-points): 1.7 to 2.6 min each on 16 vCPUs (AMD EPYC), summing to 8.5 min.", "Together these used 10 vCPU-hours."]}}